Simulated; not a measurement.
{"material": "monolayer Bi₂Se₃ on Pt₃Sn(111)", "family": "contacts to monolayer semiconductors", "design": {"channel": "Bi2Se3", "contact": "Pt3Sn", "face": null}, "system": "monolayer Bi₂Se₃ on Pt₃Sn(111)", "channel": "Bi₂Se₃", "contact": "Pt₃Sn", "contact_structure": "L1₂", "contact_face": "(111)", "method": "One unstrained sheet on a slab of the contact, relaxed in r²SCAN+rVV10 by our DFT code, with 0.1 eV of Gaussian smearing, from a structure that the learned potential PET-MAD had chosen and relaxed. The Fermi level and the electrostatic potential are from r²SCAN+rVV10 single points in our DFT code. The work of separation is from r²SCAN+rVV10 single points on the whole and its two parts, in our DFT code. The free sheet's HSE06 band edges, from our DFT code, with spin–orbit shifts from HSE06 runs with and without the coupling in our DFT code, are placed by the electrostatic potential at the sheet's innermost atoms. The values are the cells' weighted mean. The check against measurements used spin–orbit shifts from r²SCAN+rVV10 in VASP, and wasn't repeated with the shifts that are used here.", "check_against_measurements": {"summary": "Against published spectra of 18 monolayers on clean conductors (such as those of Bruix et al.), hole barriers were 0.20 eV off (root mean square, and 0.64 at worst), and the change from one channel to another 0.13 eV off, while three monolayer transistors' electron barriers (Xing et al. and Liu et al.) were 0.16 to 0.63 eV under the calculated ones. The change from one contact to another is much less sure: in those spectra it was 0.23 eV off, no better than predicting no change (0.20), and in devices, mostly of thicker flakes that were calculated as one sheet, it was 0.34 eV off against 0.42, a gain that rests on one laboratory's series, with only 5 of 14 large calculated changes measured at half their size or more. One more measured contact gave no result, as its relaxation didn't settle. A later comparison, with one spectrum each of MoSSe, WSSe, PtTe₂, phosphorene, arsenene and PbI₂ (such as that of Sakano et al.), was worse: their hole barriers were 0.38 eV off (0.73 for phosphorene), and a change of channel 0.41 eV, against 0.73 for predicting none. Beyond those, only the dichalcogenides of Mo and W, PtSe₂, InSe and GaSe were compared. The other properties, the metallic compounds and most of the other contacts weren't.", "properties": {"electron barrier": {"bar": "missed, with an error of 0.23 eV in a change of contact in spectra, against 0.20 for predicting no change, though it met the bar in devices and, over all the spectra, for a change of channel", "least_change_taken_as_resolved": "0.45 eV"}, "hole barrier": {"bar": "missed, with an error of 0.23 eV in a change of contact in spectra, against 0.20 for predicting no change, though it met the bar in devices and, over all the spectra, for a change of channel", "least_change_taken_as_resolved": "0.45 eV"}}, "failed": {"a barrier's change between two contacts, against spectra": "an error in a change of 0.23 eV, against a bar of 0.40 and 0.20 for predicting no change, though it beat that against devices"}}, "limits": "This is an ideal, clean and static contact to an undoped sheet, unlike a metal that is evaporated straight onto one. The free sheet's edges are moved rigidly, which leaves out the contact's screening of the gap and the mixing of their states. Barriers read from transistors can be far lower. Only pure Fe, Co and Ni have spin, and no charge density wave is looked for, though a contact's free top layer can relax into one. The sheet can shift one thin slab's work function by up to about 0.3 eV.", "caution": "Some of these results are doubtful; see the notes after them.", "definitions": "The electron barrier is the sheet's conduction edge less the Fermi level, and the hole barrier the Fermi level less its valence edge. The spacing is between the two facing planes of atoms. The work of separation parts the two without letting either relax.", "free_sheet": {"structure": "quintuple layer", "lattice_A": [4.129, 4.129], "ionisation_energy_eV": 6.283, "electron_affinity_eV": 5.511}, "values": {"electron_barrier_eV": -0.648, "hole_barrier_eV": 1.42, "work_function_of_slab_underside_eV": 5.091, "vacuum_level_change_on_adding_sheet_eV": -0.154, "rigid_work_of_separation_J_per_m2": 0.85, "spacing_between_outer_planes_A": 2.619}, "cells": [{"contact_thickness": "4 planes", "contact_strains": [-0.0366, -0.0366], "area_A2": 103.38, "weight": 0.5, "values": {"electron_barrier_eV": -0.65, "hole_barrier_eV": 1.422, "work_function_of_slab_underside_eV": 5.106, "vacuum_level_change_on_adding_sheet_eV": -0.17, "rigid_work_of_separation_J_per_m2": 0.854, "spacing_between_outer_planes_A": 2.614}, "largest_force_eV_per_A": 0.021, "structure_from_learned_potential": {"cell_A": [[-2.065, 10.729, 0.0], [-8.259, -7.152, 0.0], [0.0, 0.0, 31.367]], "symbols": ["Bi", "Bi", "Se", "Se", "Se", "Bi", "Bi", "Se", "Se", "Se", "Bi", "Bi", "Se", "Se", "Se", "Bi", "Bi", "Se", "Se", "Se", "Bi", "Bi", "Se", "Se", "Se", "Bi", "Bi", "Se", "Se", "Se", "Bi", "Bi", "Se", "Se", "Se", "Pt", "Pt", "Pt", "Pt", "Pt", "Pt", "Pt", "Pt", "Pt", "Pt", "Pt", "Pt", "Sn", "Sn", "Sn", "Sn", "Pt", "Pt", "Pt", "Pt", "Pt", "Pt", "Pt", "Pt", "Pt", "Pt", "Pt", "Pt", "Sn", "Sn", "Sn", "Sn", "Pt", "Pt", "Pt", "Pt", "Pt", "Pt", "Pt", "Pt", "Pt", "Pt", "Pt", "Pt", "Sn", "Sn", "Sn", "Sn", "Pt", "Pt", "Pt", "Pt", "Pt", "Pt", "Pt", "Pt", "Pt", "Pt", "Pt", "Pt", "Sn", "Sn", "Sn", "Sn"], "positions_A": [[-8.786, 2.692, 22.775], [-6.672, 3.888, 18.801], [-8.721, 5.108, 20.767], [-8.676, 2.784, 17.162], [-6.698, 3.874, 24.33], [-10.857, 6.273, 22.732], [-8.715, 7.52, 18.965], [-10.899, 8.698, 20.771], [-10.848, 6.278, 17.626], [-8.835, 7.5, 24.314], [-6.72, 6.286, 22.789], [-4.654, 7.468, 18.856], [-6.691, 8.664, 20.881], [-6.731, 6.426, 17.198], [-4.658, 7.467, 24.367], [-8.789, 9.857, 22.771], [-6.747, 11.004, 18.804], [-8.785, 12.233, 20.66], [-8.912, 9.909, 17.173], [-6.752, 11.033, 24.332], [-2.611, 6.277, 22.787], [-0.548, 7.516, 18.806], [-2.605, 8.633, 20.881], [-2.719, 6.187, 17.198], [-0.527, 7.496, 24.332], [-4.656, 9.838, 22.792], [-2.579, 10.957, 18.962], [-4.662, 12.171, 20.772], [-4.511, 9.786, 17.194], [-2.541, 11.067, 24.316], [-6.733, 13.422, 22.77], [-4.738, 14.653, 18.967], [-6.742, 15.836, 20.876], [-6.694, 13.29, 17.169], [-4.664, 14.563, 24.311], [-1.04, 5.347, 14.574], [-5.161, 1.791, 14.752], [0.015, 0.035, 14.571], [-4.16, -3.545, 14.717], [-6.745, -2.69, 14.569], [-2.559, 0.893, 14.577], [-7.74, 2.68, 14.75], [-3.618, 6.215, 14.722], [-7.222, 0.001, 14.756], [-3.069, 3.548, 14.571], [-8.266, 5.381, 14.577], [-4.085, 8.955, 14.716], [-0.513, 2.682, 14.814], [-4.634, -0.888, 14.513], [-1.548, 8.033, 14.513], [-5.685, 4.479, 14.512], [-8.259, 1.192, 12.197], [-4.13, 4.768, 12.197], [-7.227, -4.172, 12.197], [-3.097, -0.596, 12.197], [-5.678, 0.298, 12.197], [-1.549, 3.874, 12.197], [-6.71, 5.662, 12.197], [-2.581, 9.239, 12.197], [-6.194, 2.98, 12.197], [-2.065, 6.556, 12.197], [-5.162, -2.384, 12.197], [-1.032, 1.192, 12.197], [-7.743, -1.49, 12.277], [-3.613, 2.086, 12.277], [-8.775, 3.874, 12.277], [-4.646, 7.45, 12.277], [-7.227, 4.172, 9.832], [-3.097, 7.748, 9.832], [-6.194, -1.192, 9.832], [-2.065, 2.384, 9.832], [-4.646, 3.278, 9.832], [-8.775, -0.298, 9.832], [-3.613, -2.086, 9.832], [-7.743, -5.662, 9.832], [-5.162, 5.96, 9.832], [-9.291, 2.384, 9.832], [-4.13, 0.596, 9.832], [-8.259, -2.98, 9.832], [-6.71, 1.49, 9.776], [-2.581, 5.066, 9.776], [-5.678, -3.874, 9.776], [-1.549, -0.298, 9.776], [-4.13, -3.576, 7.491], [0.0, 0.0, 7.491], [-5.162, 1.788, 7.491], [-1.032, 5.364, 7.491], [-3.613, 6.258, 7.491], [-7.743, 2.682, 7.491], [-2.581, 0.894, 7.491], [-6.71, -2.682, 7.491], [-2.065, -1.788, 7.491], [-6.194, -5.364, 7.491], [-3.097, 3.576, 7.491], [-7.227, 0.0, 7.491], [-5.678, 4.47, 7.0], [-1.549, 8.046, 7.0], [-4.646, -0.894, 7.0], [-0.516, 2.682, 7.0]]}, "structure_after_dft": {"cell_A": [[-2.065, 10.729, 0.0], [-8.259, -7.152, 0.0], [0.0, 0.0, 31.367]], "symbols": ["Bi", "Bi", "Se", "Se", "Se", "Bi", "Bi", "Se", "Se", "Se", "Bi", "Bi", "Se", "Se", "Se", "Bi", "Bi", "Se", "Se", "Se", "Bi", "Bi", "Se", "Se", "Se", "Bi", "Bi", "Se", "Se", "Se", "Bi", "Bi", "Se", "Se", "Se", "Pt", "Pt", "Pt", "Pt", "Pt", "Pt", "Pt", "Pt", "Pt", "Pt", "Pt", "Pt", "Sn", "Sn", "Sn", "Sn", "Pt", "Pt", "Pt", "Pt", "Pt", "Pt", "Pt", "Pt", "Pt", "Pt", "Pt", "Pt", "Sn", "Sn", "Sn", "Sn", "Pt", "Pt", "Pt", "Pt", "Pt", "Pt", "Pt", "Pt", "Pt", "Pt", "Pt", "Pt", "Sn", "Sn", "Sn", "Sn", "Pt", "Pt", "Pt", "Pt", "Pt", "Pt", "Pt", "Pt", "Pt", "Pt", "Pt", "Pt", "Sn", "Sn", "Sn", "Sn"], "positions_A": [[-8.78, 2.696, 22.8], [-6.666, 3.869, 18.828], [-8.731, 5.129, 20.815], [-8.677, 2.801, 17.146], [-6.691, 3.87, 24.355], [-10.849, 6.274, 22.756], [-8.734, 7.53, 19.002], [-10.915, 8.68, 20.813], [-10.849, 6.272, 17.611], [-8.818, 7.496, 24.352], [-6.716, 6.298, 22.832], [-4.654, 7.466, 18.851], [-6.69, 8.661, 20.906], [-6.736, 6.411, 17.24], [-4.654, 7.466, 24.407], [-8.785, 9.855, 22.799], [-6.761, 11.005, 18.832], [-8.784, 12.234, 20.73], [-8.926, 9.894, 17.158], [-6.751, 11.027, 24.355], [-2.613, 6.264, 22.831], [-0.536, 7.525, 18.831], [-2.602, 8.631, 20.906], [-2.703, 6.186, 17.242], [-0.524, 7.5, 24.355], [-4.636, 9.836, 22.832], [-2.557, 10.964, 19.003], [-4.639, 12.164, 20.816], [-4.523, 9.795, 17.24], [-2.547, 11.057, 24.353], [-6.724, 13.423, 22.8], [-4.739, 14.628, 19.002], [-6.738, 15.833, 20.904], [-6.682, 13.278, 17.152], [-4.664, 14.574, 24.353], [-1.044, 5.35, 14.587], [-5.167, 1.777, 14.735], [-0.0, 0.014, 14.582], [-4.157, -3.57, 14.74], [-6.723, -2.688, 14.578], [-2.562, 0.892, 14.588], [-7.728, 2.685, 14.736], [-3.604, 6.234, 14.741], [-7.235, 0.013, 14.738], [-3.085, 3.57, 14.58], [-8.267, 5.384, 14.587], [-4.113, 8.962, 14.738], [-0.517, 2.683, 14.788], [-4.63, -0.903, 14.516], [-1.566, 8.038, 14.515], [-5.677, 4.491, 14.516], [-8.259, 1.192, 12.164], [-4.13, 4.768, 12.164], [-7.227, -4.172, 12.164], [-3.097, -0.596, 12.164], [-5.678, 0.298, 12.164], [-1.549, 3.874, 12.164], [-6.71, 5.662, 12.164], [-2.581, 9.239, 12.164], [-6.194, 2.98, 12.164], [-2.065, 6.556, 12.164], [-5.162, -2.384, 12.164], [-1.032, 1.192, 12.164], [-7.743, -1.49, 12.327], [-3.613, 2.086, 12.327], [-8.775, 3.874, 12.327], [-4.646, 7.45, 12.327], [-7.227, 4.172, 9.821], [-3.097, 7.748, 9.821], [-6.194, -1.192, 9.821], [-2.065, 2.384, 9.821], [-4.646, 3.278, 9.821], [-8.775, -0.298, 9.821], [-3.613, -2.086, 9.821], [-7.743, -5.662, 9.821], [-5.162, 5.96, 9.821], [-9.291, 2.384, 9.821], [-4.13, 0.596, 9.821], [-8.259, -2.98, 9.821], [-6.71, 1.49, 9.709], [-2.581, 5.066, 9.709], [-5.678, -3.874, 9.709], [-1.549, -0.298, 9.709], [-4.13, -3.576, 7.44], [0.0, 0.0, 7.44], [-5.162, 1.788, 7.44], [-1.032, 5.364, 7.44], [-3.613, 6.258, 7.44], [-7.743, 2.682, 7.44], [-2.581, 0.894, 7.44], [-6.71, -2.682, 7.44], [-2.065, -1.788, 7.44], [-6.194, -5.364, 7.44], [-3.097, 3.576, 7.44], [-7.227, 0.0, 7.44], [-5.678, 4.47, 7.102], [-1.549, 8.046, 7.102], [-4.646, -0.894, 7.102], [-0.516, 2.682, 7.102]]}}, {"contact_thickness": "5 planes", "contact_strains": [-0.0366, -0.0366], "area_A2": 103.38, "weight": 0.5, "values": {"electron_barrier_eV": -0.647, "hole_barrier_eV": 1.418, "work_function_of_slab_underside_eV": 5.076, "vacuum_level_change_on_adding_sheet_eV": -0.137, "rigid_work_of_separation_J_per_m2": 0.845, "spacing_between_outer_planes_A": 2.624}, "largest_force_eV_per_A": 0.034, "structure_from_learned_potential": {"cell_A": [[-2.065, 10.729, 0.0], [-8.259, -7.152, 0.0], [0.0, 0.0, 33.787]], "symbols": ["Bi", "Bi", "Se", "Se", "Se", "Bi", "Bi", "Se", "Se", "Se", "Bi", "Bi", "Se", "Se", "Se", "Bi", "Bi", "Se", "Se", "Se", "Bi", "Bi", "Se", "Se", "Se", "Bi", "Bi", "Se", "Se", "Se", "Bi", "Bi", "Se", "Se", "Se", "Pt", "Pt", "Pt", "Pt", "Pt", "Pt", "Pt", "Pt", "Pt", "Pt", "Pt", "Pt", "Sn", "Sn", "Sn", "Sn", "Pt", "Pt", "Pt", "Pt", "Pt", "Pt", "Pt", "Pt", "Pt", "Pt", "Pt", "Pt", "Sn", "Sn", "Sn", "Sn", "Pt", "Pt", "Pt", "Pt", "Pt", "Pt", "Pt", "Pt", "Pt", "Pt", "Pt", "Pt", "Sn", "Sn", "Sn", "Sn", "Pt", "Pt", "Pt", "Pt", "Pt", "Pt", "Pt", "Pt", "Pt", "Pt", "Pt", "Pt", "Sn", "Sn", "Sn", "Sn", "Pt", "Pt", "Pt", "Pt", "Pt", "Pt", "Pt", "Pt", "Pt", "Pt", "Pt", "Pt", "Sn", "Sn", "Sn", "Sn"], "positions_A": [[-9.837, 0.894, 25.159], [-7.696, 2.133, 21.384], [-9.875, 3.316, 23.195], [-9.83, 0.898, 20.039], [-7.812, 2.119, 26.743], [-11.914, 4.47, 25.213], [-9.845, 5.708, 21.226], [-11.906, 6.823, 23.294], [-12.018, 4.387, 19.618], [-9.832, 5.692, 26.754], [-7.77, 4.473, 25.196], [-5.725, 5.622, 21.234], [-7.765, 6.849, 23.087], [-7.879, 4.525, 19.595], [-5.726, 5.652, 26.75], [-9.834, 8.04, 25.191], [-7.716, 9.237, 21.232], [-9.772, 10.458, 23.198], [-9.716, 8.133, 19.589], [-7.747, 9.214, 26.75], [-3.638, 4.456, 25.205], [-1.557, 5.577, 21.382], [-3.638, 6.797, 23.198], [-3.488, 4.41, 19.617], [-1.524, 5.682, 26.734], [-5.711, 8.041, 25.189], [-3.716, 9.277, 21.385], [-5.722, 10.459, 23.297], [-5.678, 7.912, 19.604], [-3.65, 9.183, 26.738], [-7.765, 11.631, 25.217], [-5.699, 12.817, 21.275], [-7.738, 14.006, 23.302], [-7.777, 11.766, 19.618], [-5.702, 12.816, 26.787], [-1.022, 5.404, 17.0], [-5.192, 1.823, 17.139], [-0.008, -0.01, 17.001], [-4.13, -3.563, 17.184], [-6.715, -2.692, 17.178], [-2.59, 0.844, 17.145], [-7.777, 2.668, 17.0], [-3.596, 6.25, 17.004], [-7.225, 0.014, 17.006], [-3.048, 3.587, 17.14], [-8.244, 5.363, 17.181], [-4.091, 8.911, 16.996], [-0.514, 2.667, 16.921], [-4.653, -0.889, 16.922], [-1.544, 8.045, 17.219], [-5.666, 4.476, 16.922], [-8.259, 1.192, 14.604], [-4.13, 4.768, 14.604], [-7.227, -4.172, 14.604], [-3.097, -0.596, 14.604], [-5.678, 0.298, 14.604], [-1.549, 3.874, 14.604], [-6.71, 5.662, 14.604], [-2.581, 9.239, 14.604], [-6.194, 2.98, 14.604], [-2.065, 6.556, 14.604], [-5.162, -2.384, 14.604], [-1.032, 1.192, 14.604], [-7.743, -1.49, 14.722], [-3.613, 2.086, 14.722], [-8.775, 3.874, 14.722], [-4.646, 7.45, 14.722], [-7.227, 4.172, 12.231], [-3.097, 7.748, 12.231], [-6.194, -1.192, 12.231], [-2.065, 2.384, 12.231], [-4.646, 3.278, 12.231], [-8.775, -0.298, 12.231], [-3.613, -2.086, 12.231], [-7.743, -5.662, 12.231], [-5.162, 5.96, 12.231], [-9.291, 2.384, 12.231], [-4.13, 0.596, 12.231], [-8.259, -2.98, 12.231], [-6.71, 1.49, 12.194], [-2.581, 5.066, 12.194], [-5.678, -3.874, 12.194], [-1.549, -0.298, 12.194], [-4.13, -3.576, 9.841], [0.0, 0.0, 9.841], [-5.162, 1.788, 9.841], [-1.032, 5.364, 9.841], [-3.613, 6.258, 9.841], [-7.743, 2.682, 9.841], [-2.581, 0.894, 9.841], [-6.71, -2.682, 9.841], [-2.065, -1.788, 9.841], [-6.194, -5.364, 9.841], [-3.097, 3.576, 9.841], [-7.227, 0.0, 9.841], [-5.678, 4.47, 9.817], [-1.549, 8.046, 9.817], [-4.646, -0.894, 9.817], [-0.516, 2.682, 9.817], [-3.097, -0.596, 7.504], [-7.227, -4.172, 7.504], [-4.13, 4.768, 7.504], [-8.259, 1.192, 7.504], [-2.581, 9.239, 7.504], [-6.71, 5.662, 7.504], [-1.549, 3.874, 7.504], [-5.678, 0.298, 7.504], [-1.032, 1.192, 7.504], [-5.162, -2.384, 7.504], [-2.065, 6.556, 7.504], [-6.194, 2.98, 7.504], [-4.646, 7.45, 7.0], [-8.775, 3.874, 7.0], [-3.613, 2.086, 7.0], [-7.743, -1.49, 7.0]]}, "structure_after_dft": {"cell_A": [[-2.065, 10.729, 0.0], [-8.259, -7.152, 0.0], [0.0, 0.0, 33.787]], "symbols": ["Bi", "Bi", "Se", "Se", "Se", "Bi", "Bi", "Se", "Se", "Se", "Bi", "Bi", "Se", "Se", "Se", "Bi", "Bi", "Se", "Se", "Se", "Bi", "Bi", "Se", "Se", "Se", "Bi", "Bi", "Se", "Se", "Se", "Bi", "Bi", "Se", "Se", "Se", "Pt", "Pt", "Pt", "Pt", "Pt", "Pt", "Pt", "Pt", "Pt", "Pt", "Pt", "Pt", "Sn", "Sn", "Sn", "Sn", "Pt", "Pt", "Pt", "Pt", "Pt", "Pt", "Pt", "Pt", "Pt", "Pt", "Pt", "Pt", "Sn", "Sn", "Sn", "Sn", "Pt", "Pt", "Pt", "Pt", "Pt", "Pt", "Pt", "Pt", "Pt", "Pt", "Pt", "Pt", "Sn", "Sn", "Sn", "Sn", "Pt", "Pt", "Pt", "Pt", "Pt", "Pt", "Pt", "Pt", "Pt", "Pt", "Pt", "Pt", "Sn", "Sn", "Sn", "Sn", "Pt", "Pt", "Pt", "Pt", "Pt", "Pt", "Pt", "Pt", "Pt", "Pt", "Pt", "Pt", "Sn", "Sn", "Sn", "Sn"], "positions_A": [[-9.827, 0.895, 25.184], [-7.708, 2.16, 21.431], [-9.89, 3.291, 23.252], [-9.826, 0.894, 20.04], [-7.79, 2.121, 26.786], [-11.914, 4.459, 25.262], [-9.833, 5.722, 21.265], [-11.906, 6.826, 23.331], [-11.998, 4.383, 19.667], [-9.823, 5.693, 26.784], [-7.762, 4.473, 25.23], [-5.74, 5.627, 21.269], [-7.762, 6.855, 23.158], [-7.894, 4.522, 19.588], [-5.725, 5.65, 26.784], [-9.824, 8.046, 25.231], [-7.713, 9.218, 21.266], [-9.784, 10.482, 23.255], [-9.716, 8.142, 19.581], [-7.737, 9.22, 26.784], [-3.61, 4.457, 25.262], [-1.528, 5.578, 21.432], [-3.61, 6.794, 23.253], [-3.499, 4.422, 19.666], [-1.524, 5.672, 26.786], [-5.699, 8.044, 25.23], [-3.723, 9.249, 21.431], [-5.716, 10.458, 23.33], [-5.673, 7.903, 19.592], [-3.649, 9.198, 26.786], [-7.761, 11.649, 25.262], [-5.697, 12.815, 21.268], [-7.729, 14.008, 23.332], [-7.783, 11.759, 19.665], [-5.696, 12.815, 26.835], [-1.033, 5.371, 16.996], [-5.188, 1.785, 17.152], [-0.012, -0.023, 17.0], [-4.132, -3.596, 17.16], [-6.691, -2.673, 17.159], [-2.567, 0.871, 17.155], [-7.75, 2.68, 16.995], [-3.589, 6.259, 17.002], [-7.243, 0.022, 17.002], [-3.088, 3.598, 17.152], [-8.278, 5.378, 17.161], [-4.122, 8.935, 16.992], [-0.534, 2.674, 16.941], [-4.644, -0.876, 16.943], [-1.55, 8.046, 17.238], [-5.666, 4.46, 16.942], [-8.259, 1.192, 14.579], [-4.13, 4.768, 14.579], [-7.227, -4.172, 14.579], [-3.097, -0.596, 14.579], [-5.678, 0.298, 14.579], [-1.549, 3.874, 14.579], [-6.71, 5.662, 14.579], [-2.581, 9.239, 14.579], [-6.194, 2.98, 14.579], [-2.065, 6.556, 14.579], [-5.162, -2.384, 14.579], [-1.032, 1.192, 14.579], [-7.743, -1.49, 14.748], [-3.613, 2.086, 14.748], [-8.775, 3.874, 14.748], [-4.646, 7.45, 14.748], [-7.227, 4.172, 12.211], [-3.097, 7.748, 12.211], [-6.194, -1.192, 12.211], [-2.065, 2.384, 12.211], [-4.646, 3.278, 12.211], [-8.775, -0.298, 12.211], [-3.613, -2.086, 12.211], [-7.743, -5.662, 12.211], [-5.162, 5.96, 12.211], [-9.291, 2.384, 12.211], [-4.13, 0.596, 12.211], [-8.259, -2.98, 12.211], [-6.71, 1.49, 12.181], [-2.581, 5.066, 12.181], [-5.678, -3.874, 12.181], [-1.549, -0.298, 12.181], [-4.13, -3.576, 9.83], [0.0, 0.0, 9.83], [-5.162, 1.788, 9.83], [-1.032, 5.364, 9.83], [-3.613, 6.258, 9.83], [-7.743, 2.682, 9.83], [-2.581, 0.894, 9.83], [-6.71, -2.682, 9.83], [-2.065, -1.788, 9.83], [-6.194, -5.364, 9.83], [-3.097, 3.576, 9.83], [-7.227, 0.0, 9.83], [-5.678, 4.47, 9.754], [-1.549, 8.046, 9.754], [-4.646, -0.894, 9.754], [-0.516, 2.682, 9.754], [-3.097, -0.596, 7.462], [-7.227, -4.172, 7.462], [-4.13, 4.768, 7.462], [-8.259, 1.192, 7.462], [-2.581, 9.239, 7.462], [-6.71, 5.662, 7.462], [-1.549, 3.874, 7.462], [-5.678, 0.298, 7.462], [-1.032, 1.192, 7.462], [-5.162, -2.384, 7.462], [-2.065, 6.556, 7.462], [-6.194, 2.98, 7.462], [-4.646, 7.45, 7.081], [-8.775, 3.874, 7.081], [-3.613, 2.086, 7.081], [-7.743, -1.49, 7.081]]}}], "notes_on_the_results": {"notes": ["in the slab's own method the sheet's conduction edge lies at −0.14 eV from the Fermi level, so with 0.1 eV of smearing electrons enter that band and hold the Fermi level there; the electron barrier uses HSE06's edge with its spin–orbit shift, which lies at −0.51 eV from that one", "a negative electron barrier means that there is none, and its size is overstated, by up to 0.51 eV, since in the slab's own method, which has no spin–orbit coupling, that band begins to fill so much later", "some of the sheet's atoms lie about a bond's length from the contact's, so mixed states may lie in its gap"]}, "run_times": ["starting structure from the learned potential PET-MAD, 2 runs (99 to 115 atoms): 64 to 74 s each on 16 vCPUs (Intel Xeon).", "r²SCAN+rVV10 relaxation in our DFT code, 2 runs (99 to 115 atoms): 715 to 749 s each on 60 vCPUs (AMD EPYC).", "r²SCAN+rVV10 single point in our DFT code, 2 runs (99 to 115 atoms): 230 to 354 s each on 60 vCPUs (AMD EPYC).", "r²SCAN+rVV10 single points on the whole and its two parts in our DFT code, 2 runs (99 to 115 atoms): 219 to 262 s each on 60 vCPUs (AMD EPYC).", "HSE06 run on the free sheet of Bi₂Se₃ for its spin–orbit shifts, without the coupling, started from r²SCAN, in our DFT code (5 atoms): 58 s on 16 vCPUs (Intel Xeon).", "HSE06 run on the free sheet of Bi₂Se₃ for its spin–orbit shifts, with the coupling, started from r²SCAN, in our DFT code (5 atoms): 725 s on 16 vCPUs (Intel Xeon)."]}